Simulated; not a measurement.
{"formula": "CrO(SO4)", "space_group": "Pnma", "property": "band gap", "method": {"name": "HSE06, without phonons or spin–orbit coupling", "program": "dft", "known_error": "In our tests on 44 magnetic insulators of 3d metals, HSE06 missed the measured gap, mostly an edge of absorption, by 0.7 eV on average, and was usually too wide."}, "notes": ["Whether the gap is direct is judged in the zone of the magnetic cell, which is twice as large as the crystal's primitive cell and folds its bands.", "HSE06 can hold up moments and open a false gap in a compound that is really a metal, as many with one d electron or a mixed valence are.", "The remaining notes are on the crystal's structure and ground state.", "r²SCAN+U can choose the wrong magnetic order, or give one to a crystal that really has none."], "caution": "The crystal's structure or ground state is in some doubt; see the notes after the results.", "values": {"band_gap_eV": 1.59, "gap_type": "indirect, but nearly direct", "least_direct_gap_eV": 1.61, "sizes_of_the_largest_moments_within_atomic_spheres_μB": {"Cr": 1.94, "O": 0.42}}, "structure": {"cell": {"a": 6.927, "b": 6.264, "c": 7.217}, "sites": [["Cr", "4c", 0.126, 0.25, 0.2449], ["S", "4c", 0.3725, 0.25, 0.6292], ["O", "4c", 0.0528, 0.25, 0.9828], ["O", "4c", 0.1981, 0.25, 0.5127], ["O", "4c", 0.377, 0.25, 0.1925], ["O", "8d", 0.1267, 0.5647, 0.2542]], "relaxed_in": "r²SCAN+U (U = 1 eV on Cr)", "starting_structure": "a guess, made by putting other elements into another crystal's structure, and relaxing or resizing it with learned potentials"}, "ground_state": {"method": "r²SCAN+U", "program": "dft", "energy_above_hull_meV_per_atom": 63, "band_gap_eV": 0.0, "magnetic_order": "antiferromagnetic", "kind_of_order_is_decided_in_this_method": false}, "notes_on_the_results": {"notes": ["The structure was relaxed as a metal's, since r²SCAN+U leaves it no gap.", "The remaining notes are on the crystal's structure and ground state.", "The magnetic order is undecided, since the lowest states are too close to rank with confidence.", "The crystal comes out as a metal with its U, which suits insulators: a U favours moments, and an order of charges or orbitals that would open a gap can be missed."]}, "run_times": {"this_property": ["HSE06 single point with band energies, 2 runs (56 atoms, 24 k-points, spin-polarised): 2.4 min (bands at 5 k-points) and 2.6 min (bands at 6 k-points) on 32 vCPUs (AMD EPYC)."]}}